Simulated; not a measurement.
{"film": "amorphous Ga₂O₃", "defect": "one H in an oxygen vacancy", "method": "Plane-wave PAW DFT in VASP 6.6.1, with the potentials In_d, Ga_d_GW, Zn, O and H, at 450 eV, in a periodic amorphous cell of about 72 metal atoms, made self-consistent at the one k-point (¼, ¼, ¼). Each run begins with a rough one in PBEsol, which in a charged cell gives a BRMIX warning, as it starts from neutral atoms. Every run is a single point at a structure that r²SCAN relaxed in our DFT code, in a cell that a learned potential had quenched. A defect's structure is a minimum from a search about one site. It needn't be the lowest there, nor its charge the stable one. The cell has one defect for about 100 O, and a uniform background cancels any charge. Its O are matched to the perfect film's by the least movement, which also names any vacant site, and a distance from the defect is from the nearest of that site and its H. r²SCAN and LAK are meta-GGAs, and HSE06 is a screened hybrid. A quadrupole coupling, as NMR sees it, is C_Q = eQV_zz/h, where V_zz is the largest principal value in size of the electric field gradient at the nucleus, with the atoms at rest and no spin. η is that tensor's asymmetry, from 0 to 1, and near 1 the sign of C_Q means little. Q is 2.85783 for ²H, −25.58 for ¹⁷O, 772 for ¹¹⁵In, 107 for ⁷¹Ga and 122 for ⁶⁷Zn, in mb (Pyykkö, Mol. Phys. 116, 1328, 2018), the last good to 8%. The cores are frozen, so their polarisation is left out. The atoms described are any H, any hydroxyl's O, the nearest metal to any H on metal and, where electrons are trapped, the nearby metal or pair of metals whose spheres gain most s electrons in r²SCAN. Beside an H, those must also match the metals that hold the electrons in our DFT code. If that leaves no O or no metal, the most changed one is added, which is that within 4 Å whose 1s level the defect moves most, up or down. In, Ga and Zn count as bonded to O within 2.65, 2.35 and 2.5 Å, and to H within 2.45, 2.2 and 2.25, and H to O within 1.3.", "film's_making": "The film is modelled by 8 cubic, periodic and stoichiometric cells of 180 atoms, with no surface and no hydrogen of their own. A learned potential cooled each from a melt, at 10 K/ps from 1,900 to 700 K, at no pressure. r²SCAN relaxed the cells to zero pressure, though a cube keeps a shear stress of about 1 GPa, and aged them: it put a vacancy (neutral, and +2) or a proton at each O, or a hydride beside each metal atom, relaxed, undid that and relaxed again, and kept any form that was over 0.04 eV lower with no O–O or metal–metal bond. A wider search can still find lower ones. A sputtered or ALD film isn't made so, and its structure may differ.", "known_errors": "Against PySCF's r²SCAN with all electrons in 11 small molecules, the gradients at In, Ga and Zn were on average 10 to 12% too small with the usual potentials, and 2 to 4% with semicore ones, which free the next s and p shells. With either they were about 4% too small at O, and 3% too large at H. In four cells of amorphous InGaZnO₄, semicore potentials raised In's by 10%, Ga's by 9% and Zn's by 4%. No value here is corrected for that. In five defects' cells with the usual potentials, a cutoff of 600 eV or four k-points moved an element's in r²SCAN by under 1% on average. No larger cell was tried, and no second code has repeated a film.", "lab_check": "Against seven measured couplings of Zn, Ga and O in crystalline oxides and hydroxides, r²SCAN's median miss was 20%, which misses our bar of 15%, LAK's 20% and HSE06's 18%. r²SCAN's were 20 to 26% too small at three Ga, 43% at the one Zn, and up to 17% too large at three O. With semicore potentials, which we tried afterwards, its median miss was 18%. We found none at In or H, or in a film.", "series": "Quadrupole couplings: single H atoms in oxygen vacancies in amorphous Ga₂O₃", "cell": {"name": "cell 8, site 156", "atoms_with_no_defect": "Ga72 O108", "side_Å": 12.96, "film's_density_g/cm³": 5.26}, "charge": "−1", "hydrogen_is": "H on metal", "metals_about_the_vacant_site_in_the_perfect_film": "Ga3", "atoms_within_4_Å_of_the_defect_or_described_below,_by_their_numbers_in_this_cell,_xyz_in_Å": "the vacant site: 0.07 0.11 -0.37; H 179: 0.00 0.00 0.00; Ga 20: 0.72 -0.88 1.19; Ga 56: -1.46 1.17 -1.02; O 91: -0.45 0.55 -2.48; O 170: -0.67 -2.29 0.68; O 150: 2.13 0.47 1.33; Ga 14: 1.31 -0.58 -2.52; O 151: -1.78 1.85 0.66; Ga 1: -1.51 -1.97 -0.94; O 172: -0.07 -2.00 -2.09; O 95: -2.54 -0.43 -0.97; O 161: -0.21 -0.38 2.79; O 158: 2.63 -0.92 -1.16; O 110: 0.50 2.98 -0.33; Ga 58: -1.41 1.05 2.32; Ga 68: 1.79 2.26 0.84; O 98: 0.11 2.37 2.23; O 108: 1.90 -2.28 1.50; Ga 39: 3.44 0.22 0.04; O 173: -2.74 -0.35 2.26; O 163: 3.14 1.99 -0.52; O 135: -2.03 2.71 -1.90; Ga 18: -0.80 3.54 0.96; Ga 21: 1.60 1.55 -3.82", "about_this_form": ["Its H is bonded as at charge +1, and metals nearby trap the two further electrons. Except in Ga-rich films with no In, such forms nearly always lie over their site's form at +1 in HSE06, even with the Fermi level at the conduction edge."], "nuclei": [{"nucleus": "²H of atom 179", "is": "an H on metal", "neighbours_(and_how_many_O_each_metal_has)": "Ga at 1.64 Å (4 O), Ga at 2.13 Å (4 O); nearest O at 2.48 and 2.55 Å", "C_Q_MHz": {"r²SCAN": 0.066, "LAK": 0.068, "HSE06": 0.068}, "η": {"r²SCAN": 0.05, "LAK": 0.05, "HSE06": 0.04}}, {"nucleus": "¹⁷O of atom 91", "is": "the most changed O within 4 Å", "neighbours_(and_how_many_O_each_metal_has)": "Ga at 1.87 Å (4 O), Ga at 1.87 Å (4 O), Ga at 2.10 Å (4 O)", "from_the_defect_Å": 2.22, "in_the_perfect_film": "Ga at 1.82 Å (4 O), Ga at 1.90 Å (4 O), Ga at 1.99 Å (5 O)", "moved_from_there_Å": 1.14, "in_the_perfect_film_in_r²SCAN": {"C_Q_MHz": 5.09, "η": 0.17}, "C_Q_MHz": {"r²SCAN": 5.34, "LAK": 5.1, "HSE06": -5.45}, "η": {"r²SCAN": 0.96, "LAK": 0.99, "HSE06": 1.0}}, {"nucleus": "⁷¹Ga of atom 20", "is": "the nearest metal to an H on metal", "neighbours": "O at 1.86, 1.93, 1.95 and 2.04 Å; H at 1.64 Å; nearest metal Ga at 3.09 Å", "from_the_defect_Å": 1.64, "in_the_perfect_film": "O at 1.86, 1.89, 1.92, 1.98 and 2.01 Å; nearest metal Ga at 3.12 Å", "moved_from_there_Å": 0.04, "in_the_perfect_film_in_r²SCAN": {"C_Q_MHz": 10.7, "η": 0.26}, "C_Q_MHz": {"r²SCAN": -19.6, "LAK": -19.8, "HSE06": -20.0}, "η": {"r²SCAN": 0.69, "LAK": 0.67, "HSE06": 0.68}}, {"nucleus": "⁷¹Ga of atom 21", "is": "a metal with a share of the trapped electrons", "neighbours": "O at 1.89, 1.90 and 1.93 Å; nearest metal Ga at 2.52 Å", "from_the_defect_Å": 4.05, "in_the_perfect_film": "O at 1.83, 1.85, 1.87, 1.99 and 2.22 Å; nearest metal Ga at 2.88 Å", "moved_from_there_Å": 0.59, "s_electrons_gained_in_r²SCAN": 0.1, "in_the_perfect_film_in_r²SCAN": {"C_Q_MHz": 21.6, "η": 0.62}, "C_Q_MHz": {"r²SCAN": -18.2, "LAK": -19.6, "HSE06": -19.5}, "η": {"r²SCAN": 0.6, "LAK": 0.54, "HSE06": 0.55}}, {"nucleus": "⁷¹Ga of atom 14", "is": "a metal with a share of the trapped electrons", "neighbours": "O at 1.92, 2.03, 2.10 and 2.14 Å; nearest metal Ga at 2.52 Å", "from_the_defect_Å": 2.58, "in_the_perfect_film": "O at 1.82, 1.83, 1.88 and 1.90 Å; nearest metal Ga at 3.07 Å", "moved_from_there_Å": 0.72, "s_electrons_gained_in_r²SCAN": 0.1, "in_the_perfect_film_in_r²SCAN": {"C_Q_MHz": -16.4, "η": 0.93}, "C_Q_MHz": {"r²SCAN": 26.4, "LAK": 27.1, "HSE06": 27.2}, "η": {"r²SCAN": 0.87, "LAK": 0.92, "HSE06": 0.9}}], "other_atoms_within_4_Å": {"columns": "the atom (and its neighbours), its distance from the defect in Å, C_Q in MHz in the perfect film in r²SCAN, the same here in r²SCAN, LAK and HSE06, and η here in r²SCAN", "rows": ["Ga 56 (4 O and 1 H, was 4 O) 1.97 21.3 31.1 31.3 32.1 0.74", "O 170 (Ga3) 2.48 5.05 4.68 4.38 4.84 0.65", "O 150 (Ga3) 2.55 4.01 3.74 3.47 3.90 0.10", "O 151 (Ga3) 2.65 3.54 4.50 4.20 4.64 0.50", "Ga 1 (4 O) 2.66 6.6 9.3 9.3 9.5 0.64", "O 172 (Ga3) 2.73 4.89 5.44 5.09 5.67 0.35", "O 95 (Ga3) 2.74 5.31 5.46 5.13 5.65 0.38", "O 161 (Ga3) 2.83 5.56 5.04 4.84 5.17 0.21", "O 158 (Ga3) 2.86 5.45 5.18 4.85 5.36 0.55", "O 110 (Ga3) 2.90 4.68 4.12 3.88 4.29 0.54", "Ga 58 (5 O) 2.91 12.5 12.7 12.7 13.1 0.80", "Ga 68 (5 O) 3.00 16.1 15.8 16.0 16.3 0.35", "O 98 (Ga4) 3.25 2.23 2.43 2.33 2.52 0.88", "O 108 (Ga3) 3.33 4.77 4.91 4.61 5.10 0.65", "Ga 39 (4 O) 3.40 -13.2 11.7 11.9 12.3 0.80", "O 173 (Ga3) 3.57 5.13 5.23 4.85 5.45 0.15", "O 163 (Ga3) 3.60 4.60 4.51 4.23 4.68 0.35", "O 135 (Ga3) 3.68 5.19 5.46 5.07 5.67 0.20", "Ga 18 (5 O) 3.75 21.7 20.3 20.4 20.9 0.85"]}, "run_times": ["r²SCAN ground state, with core levels and field gradients, in VASP, 2 runs (180 atoms): 614 to 736 s each on 16 vCPUs (AMD EPYC).", "LAK ground state, with core levels and field gradients, in VASP (180 atoms): 467 s on 16 vCPUs (Intel Xeon).", "HSE06 ground state, with core levels and field gradients, in VASP (180 atoms): 3,570 s on 16 vCPUs (Intel Xeon)."]}